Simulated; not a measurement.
{"formula": "NbPd12Au3", "space_group": "P4/mmm", "property": "electric field gradients and quadrupole couplings", "method": {"name": "r²SCAN", "program": "our DFT code", "known_error": "These runs use our DFT code's usual PAW data, as the ground state did."}, "notes": ["The gradients are for atoms at rest. Vzz is the tensor's principal value of largest size. A coupling is the size of eQVzz/h, for the isotope's tabulated quadrupole moment Q (Stone, IAEA, INDC(NDS)-0833, 2021). A site's number counts its element's sites in the structure's order.", "Spin–orbit coupling is left out, which can move the gradients at and beside Au. In our tests it moved some heavy elements' by next to nothing, and Bi's in Bi₂Se₃ by over half.", "The gradients are those of the magnetic state, whose order, uneven filling of the orbitals or slight distortion can give a site a gradient or an asymmetry that the structure's symmetry forbids. Where it makes a site's atoms differ, the largest is given. An NQR line leaves out the hyperfine field of that order, which would split it."], "caution": "Some of these results are doubtful; see the notes after them.", "values": {"sites": {"Nb": {"Vzz_1e21_V_per_m2": -0.81, "asymmetry": 0.0, "isotope": "93Nb", "quadrupole_coupling_size_MHz": 6.29, "highest_NQR_line_MHz": 1.05}, "Pd1": {"Vzz_1e21_V_per_m2": -9.27, "asymmetry": 0.0, "isotope": "105Pd", "quadrupole_coupling_size_MHz": 148, "highest_NQR_line_MHz": 44.4}, "Pd2": {"Vzz_1e21_V_per_m2": 4.55, "asymmetry": 0.0, "isotope": "105Pd", "quadrupole_coupling_size_MHz": 72.6, "highest_NQR_line_MHz": 21.8}, "Pd3": {"Vzz_1e21_V_per_m2": 2.12, "asymmetry": 0.0, "isotope": "105Pd", "quadrupole_coupling_size_MHz": 33.8, "highest_NQR_line_MHz": 10.1}, "Pd4": {"Vzz_1e21_V_per_m2": -5.41, "asymmetry": 0.12, "isotope": "105Pd", "quadrupole_coupling_size_MHz": 86.3, "highest_NQR_line_MHz": 25.8}, "Pd5": {"Vzz_1e21_V_per_m2": 2.48, "asymmetry": 0.59, "isotope": "105Pd", "quadrupole_coupling_size_MHz": 39.6, "highest_NQR_line_MHz": 11.2}, "Au1": {"Vzz_1e21_V_per_m2": 0.38, "asymmetry": 0.0, "Vzz_axis": "along c", "isotope": "197Au", "quadrupole_coupling_size_MHz": 5.0, "highest_NQR_line_MHz": 2.5}, "Au2": {"Vzz_1e21_V_per_m2": 2.58, "asymmetry": 0.0, "Vzz_axis": "along c", "isotope": "197Au", "quadrupole_coupling_size_MHz": 34.1, "highest_NQR_line_MHz": 17.0}}}, "structure": {"cell": {"a": 3.956, "c": 15.829}, "sites": [["Nb", "1a", 0, 0, 0], ["Pd", "1c", 0.5, 0.5, 0], ["Pd", "1d", 0.5, 0.5, 0.5], ["Pd", "2h", 0.5, 0.5, 0.2476], ["Pd", "4i", 0, 0.5, 0.1191], ["Pd", "4i", 0, 0.5, 0.375], ["Au", "1b", 0, 0, 0.5], ["Au", "2g", 0, 0, 0.2492]], "relaxed_in": "r²SCAN", "starting_structure": "a calculated one from the Alexandria database"}, "ground_state": {"method": "r²SCAN", "program": "our DFT code", "energy_above_hull_meV_per_atom": 22, "magnetic_order": "ferromagnetic", "kind_of_order_is_decided_in_this_method": false}, "notes_on_the_results": {"notes": ["By Löwdin's projections in our DFT code, Au1's d orbitals hold 9.70 electrons, and dxy + dx²−y² − (dxz + dyz)/2 − dz² is 0.00, with z along the axis of Vzz; Au2's d orbitals hold 9.72 electrons, and dxy + dx²−y² − (dxz + dyz)/2 − dz² is 0.00, with z along the axis of Vzz. These counts move charge from anions to cations, so they compare only between sites with like neighbours, and to about 0.03 electron. A positive imbalance makes Vzz more positive, but uneven p orbitals, which aren't counted, often outweigh it.", "The gradient at Pd1, Pd2, Pd3, Pd4 and Pd5 is what is left of large parts that cancel. In our repeats of gradients over 0.3 × 10²¹ V/m² that passed our other checks, our DFT code's and VASP's sizes differed by over a quarter at 3 of 36 sites of Pd.", "The gradient at Au1 and Au2 is less sure than the known error says. Those of linear gold(I) were 11 to 38% too small, and those of square-planar gold(III) up to 1.9 mm/s off, most of all where the measured one is near zero.", "At Nb, Pd1, Pd2, Pd3, Pd4 and Pd5, a coarser mesh of k-points may change the gradient by up to a quarter, or by 0.04 × 10²¹ V/m² where it is small.", "The remaining notes are on the crystal's structure and ground state.", "The magnetic order is undecided, since the lowest states are too close to rank with confidence. DFT often gives a metal weak moments that the real one lacks, so this one's may not be real."]}, "run_times": {"this_property": ["Our DFT code, r²SCAN single point with electric field gradients (16 atoms, 768 k-points, spin-polarised): 3.1 min on 16 vCPUs (Intel Xeon).", "Our DFT code, r²SCAN single point with electric field gradients on a coarser k-mesh as a check (16 atoms, 392 k-points, spin-polarised): 2.6 min on 4 vCPUs (Intel Xeon).", "Our DFT code, r²SCAN single point (16 atoms, 1,152 k-points, spin-polarised): 96 s on 16 vCPUs (AMD EPYC).", "Together these used 86 vCPU-minutes."]}}